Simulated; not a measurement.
{"formula": "BaAg8As4", "space_group": "I4/m", "property": "electric field gradients and quadrupole couplings", "method": {"name": "r²SCAN", "program": "dft", "known_error": "In our tests on 74 crystals, 83 quadrupole couplings of various elements lay typically 10% from the measured ones, and within 25% four times in five, though small ones can be far off."}, "notes": ["The gradients are for atoms at rest. Vzz is the tensor's principal value of largest size. A coupling is the size of eQVzz/h, for the isotope's tabulated quadrupole moment Q (Stone, IAEA, INDC(NDS)-0833, 2021). A site's number counts its element's sites in the structure's order."], "caution": "Some of these results are doubtful; see the notes after them.", "structure": {"cell": {"a": 11.248, "c": 4.367}, "sites": [["Ba", "2a", 0, 0, 0], ["Ag", "8h", 0.0317, 0.3675, 0], ["Ag", "8h", 0.2079, 0.6836, 0], ["As", "8h", 0.2568, 0.438, 0]], "relaxed_in": "r²SCAN", "starting_structure": "a guess, made by putting other elements into another crystal's structure, and relaxing or resizing it with learned potentials"}, "values": {"sites": {"Ba": {"Vzz_1e21_V_per_m2": -0.22, "asymmetry": 0.0, "isotope": "137Ba", "quadrupole_coupling_size_MHz": 1.26, "highest_NQR_line_MHz": 0.632}, "Ag1": {"Vzz_1e21_V_per_m2": 7.86, "asymmetry": 0.64}, "Ag2": {"Vzz_1e21_V_per_m2": 3.07, "asymmetry": 0.62}, "As": {"Vzz_1e21_V_per_m2": -5.68, "asymmetry": 0.27, "Vzz_axis": "at right angles to c (towards a neighbouring Ag)", "isotope": "75As", "quadrupole_coupling_size_MHz": 42.7, "highest_NQR_line_MHz": 21.6}}}, "ground_state": {"method": "r²SCAN", "program": "dft", "energy_above_hull_meV_per_atom": 91, "magnetic_order": "none"}, "notes_on_the_results": {"notes": ["By Löwdin's projections, As's p orbital along the axis of Vzz holds 1.38 electrons, and the two across it 1.34 each on average. These counts move charge from anions to cations, so they compare only between sites with like neighbours, and to about 0.03 electron. In our tests an imbalance of under 0.2 electron followed the gradient poorly.", "At Ba, Ag1 and Ag2, a coarser mesh of k-points may change the gradient by up to a quarter, or by 0.04 × 10²¹ V/m² where it is small."]}, "run_times": {"this_property": ["r²SCAN single point with electric field gradients, 2 runs (13 atoms): 17 s (375 k-points) and 28 s (640 k-points) on 16 vCPUs (Intel Xeon).", "r²SCAN single point (13 atoms, 375 k-points): 26 s on 16 vCPUs (Intel Xeon).", "Together these used 19 vCPU-minutes."]}}